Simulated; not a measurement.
{"formula": "CuWO4", "space_group": "P-1", "property": "a calculation that gave no result", "of": {"calculation": "a search for hops corrected by DFT", "settings": {"ion": "O", "by": "vacancy", "directions": 1}}, "method": {"name": "a search for hops corrected by DFT, for the crystal as relaxed in r²SCAN", "program": "UPET 0.3.1, and the DFT code"}, "notes": ["The remaining notes are on the crystal's structure and ground state.", "r²SCAN can choose the wrong magnetic order, or give one to a crystal that really has none."], "caution": "The crystal's structure or ground state is in some doubt; see the notes after the results.", "structure": {"cell": {"a": 4.72, "b": 4.874, "c": 5.874, "alpha": 87.78, "beta": 82.03, "gamma": 86.96}, "sites": [["Cu", "2i", 0.0065, 0.2476, 0.3447], ["W", "2i", 0.4779, 0.2551, 0.8279], ["O", "2i", 0.2348, 0.9036, 0.3806], ["O", "2i", 0.2491, 0.4297, 0.649], ["O", "2i", 0.2832, 0.9485, 0.911], ["O", "2i", 0.2858, 0.4289, 0.1206]], "relaxed_in": "r²SCAN", "starting_structure": "a measured one from the Crystallography Open Database"}, "ground_state": {"method": "r²SCAN", "program": "dft", "energy_above_hull_meV_per_atom": 4, "magnetic_order": "antiferromagnetic"}, "notes_on_the_results": {"notes": ["No barrier is given for O by vacancies, since DFT didn't settle the saddle in 10 steps from the learned potential's structure. The search ran in the learned potential PET-OMat, in a supercell of 96 atoms that repeats every 10.4 Å, with the crystal's lattice held. The vacancy is made by removing O²⁻, against a uniform background charge. As the potential relaxes it in this supercell, without DFT, the vacancy is lowest at O3. It is 0.23 eV higher at O2, 0.45 eV higher at O1 and 0.50 eV higher at O4. In r²SCAN, O3 is the lowest, and O2 is 0.83 eV higher. Energies are counted from the vacancy's lowest form, and the potential's values, in the same supercell, are in brackets. Those values and all of the potential's other figures below come from structures that the potential relaxed and DFT didn't. The vacancy's hop calculated in r²SCAN is one from O2 to O2, of 2.84 Å, with its saddle at 1.56 eV (1.01). DFT's steps broke off before they had settled the saddle at 1.56 eV, so that energy is only the last step's, and is no result. The potential's own energies, on structures that it relaxed and DFT didn't, give 1.01 eV in this supercell. Taken as they stand, DFT's give a path along [0 1 −1] at 1.56 eV. That figure comes from a run that broke down, so it is no result. The path also needs 2 other kinds of hop, with lower saddles, which only the potential calculated. In the supercell the potential has 1.01 eV for the saddle that limits its own easiest path, and on the same structures, with no atom moved, a second potential, MACE-MPA-0, has 1.04 eV.", "The remaining notes are on the crystal's structure and ground state.", "Without a U, the gap in r²SCAN of a compound with moments on an open d shell can be several times too narrow."]}, "run_times": {"this_calculation": ["The learned potential PET-OMat, relaxations and nudged elastic bands for a vacancy's hops, then single points of the smaller cell in MACE-MPA-0 (95 atoms, at least 24 paths, minima and saddles relaxed again with 287 atoms): 17 min on 16 vCPUs (AMD EPYC).", "The learned potential PET-OMat, finite-difference Hessian to precondition DFT's steps, 3 runs (95 atoms): 1.7 to 1.8 min each on 4 vCPUs (AMD EPYC), summing to 5.2 min.", "r²SCAN single point, 17 runs (95 atoms, 1 k-point, spin-polarised, charged cell): 21 to 32 s each on 16 vCPUs (AMD EPYC), summing to 7.7 min.", "Together these used 7.0 vCPU-hours."]}}